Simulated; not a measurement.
{"formula": "Mg4Rh5Ir", "space_group": "P4/mmm", "property": "Bader charges", "method": {"name": "r²SCAN, with Bader's analysis of the density", "program": "our DFT code", "known_error": "In our tests on over 100 crystals, our DFT code's and VASP's mean charges of an element differed by 0.01 e in the median, and by about 0.3 e at most, in perchlorates, where our DFT code's match a calculation with all the electrons."}, "notes": ["Sites are numbered by element in the order of the structure's list, and are given only where an element's atoms differ by 0.05 e or more.", "A Bader charge is not an oxidation state: in a salt it's usually smaller, and in an alloy it also counts how the atoms share the space.", "Our own script averages the atoms' charges, and gives any maximum of the density on a bond between two like atoms of a non-metal or metalloid to those atoms.", "Electrons between the atoms, as in an electride, count as an atom's unless the density has a maximum there.", "The values leave out spin–orbit coupling.", "The remaining notes are on the crystal's structure and ground state.", "The magnetic orders were compared without spin–orbit coupling, which is strong on Ir, and can change which is lowest.", "r²SCAN can give a metal moments that are too large, or that the real one lacks, and can choose the wrong order."], "structure": {"cell": {"a": 3.038, "c": 15.823}, "sites": [["Mg", "2g", 0, 0, 0.0982], ["Mg", "2g", 0, 0, 0.2948], ["Rh", "1c", 0.5, 0.5, 0], ["Rh", "2h", 0.5, 0.5, 0.1967], ["Rh", "2h", 0.5, 0.5, 0.4002], ["Ir", "1b", 0, 0, 0.5]], "relaxed_in": "r²SCAN", "starting_structure": "a calculated one from the Alexandria database"}, "values": {"mean_charges_e": {"Mg": 1.58, "Rh": -1.24, "Ir": -0.15}, "charges_of_unlike_sites_e": {"Rh1": -1.57, "Rh2": -1.61, "Rh3": -0.7}, "mean_basin_volumes_Å3": {"Mg": 5.1, "Rh": 21.9, "Ir": 16.4}}, "ground_state": {"method": "r²SCAN", "program": "our DFT code", "energy_above_hull_meV_per_atom": 92, "magnetic_order": "antiferromagnetic"}, "run_times": {"this_property": ["Our DFT code, r²SCAN single point with Bader charges (20 atoms, 288 k-points, spin-polarised): 50 s on 16 vCPUs (Intel Xeon)."]}}